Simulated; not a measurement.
{"formula": "V12RhSn3", "space_group": "Pmmm", "property": "electric field gradients and quadrupole couplings", "method": {"name": "r²SCAN", "program": "dft", "known_error": "In our tests on 74 crystals, none a known magnet or with a U, 83 quadrupole couplings lay typically 10% from the measured ones, but small ones can be far off, and in four salts with nearly degenerate d orbitals Fe's Mössbauer splittings were mostly 1.6 to 3 times too large."}, "notes": ["The gradients are for atoms at rest. Vzz is the tensor's principal value of largest size. A coupling is the size of eQVzz/h, for the isotope's tabulated quadrupole moment Q (Stone, IAEA, INDC(NDS)-0833, 2021). A site's number counts its element's sites in the structure's order.", "Spin–orbit coupling is left out, which can move the gradients at and beside Sn. In our tests it moved some heavy elements' by next to nothing, and Bi's in Bi₂Se₃ by over half.", "The gradients are those of the magnetic state, whose order, uneven filling of the orbitals or slight distortion can give a site a gradient or an asymmetry that the structure's symmetry forbids. Where it makes a site's atoms differ, the largest is given. An NQR line leaves out the hyperfine field of that order, which would split it.", "The remaining notes are on the crystal's structure and ground state.", "r²SCAN can give a metal moments that are too large, or that the real one lacks, and can choose the wrong order."], "caution": "Some of these results are doubtful; see the notes after them.", "structure": {"cell": {"a": 4.917, "b": 4.916, "c": 9.83}, "sites": [["V", "2m", 0, 0.2603, 0], ["V", "2n", 0, 0.2482, 0.5], ["V", "2s", 0.5, 0, 0.1148], ["V", "2s", 0.5, 0, 0.3691], ["V", "4x", 0.2541, 0.5, 0.2398], ["Rh", "1f", 0.5, 0.5, 0], ["Sn", "1h", 0.5, 0.5, 0.5], ["Sn", "2q", 0, 0, 0.2487]], "relaxed_in": "r²SCAN", "starting_structure": "a guess, made by putting other elements into a known structure and scaling its cell"}, "values": {"sites": {"V1": {"Vzz_1e21_V_per_m2": 2.11, "asymmetry": 0.09, "Vzz_axis": "along c", "isotope": "51V", "quadrupole_coupling_size_MHz": 2.66, "highest_NQR_line_MHz": 0.569}, "V2": {"Vzz_1e21_V_per_m2": 0.61, "asymmetry": 0.16, "Vzz_axis": "at 90° to its shortest bond (to V)", "isotope": "51V", "quadrupole_coupling_size_MHz": 0.765, "highest_NQR_line_MHz": 0.163}, "V3": {"Vzz_1e21_V_per_m2": -2.57, "asymmetry": 0.27, "Vzz_axis": "along b", "isotope": "51V", "quadrupole_coupling_size_MHz": 3.23, "highest_NQR_line_MHz": 0.687}, "V4": {"Vzz_1e21_V_per_m2": -1.28, "asymmetry": 0.51, "Vzz_axis": "along c (towards a neighbouring V)", "isotope": "51V", "quadrupole_coupling_size_MHz": 1.61, "highest_NQR_line_MHz": 0.336}, "V5": {"Vzz_1e21_V_per_m2": 1.03, "asymmetry": 0.97, "Vzz_axis": "at 88° to its shortest bond (to V)", "isotope": "51V", "quadrupole_coupling_size_MHz": 1.3, "highest_NQR_line_MHz": 0.25}, "Rh": {"Vzz_1e21_V_per_m2": -0.61, "asymmetry": 0.77}, "Sn1": {"Vzz_1e21_V_per_m2": 3.9, "asymmetry": 0.35}, "Sn2": {"Vzz_1e21_V_per_m2": 1.18, "asymmetry": 0.04}}}, "ground_state": {"method": "r²SCAN", "program": "dft", "energy_above_hull_meV_per_atom": 42, "magnetic_order": "antiferromagnetic"}, "notes_on_the_results": {"notes": ["By Löwdin's projections, V1's d orbitals hold 3.98 electrons, and dxy + dx²−y² − (dxz + dyz)/2 − dz² is +0.09, with z along the axis of Vzz; V3's d orbitals hold 4.01 electrons, and dxy + dx²−y² − (dxz + dyz)/2 − dz² is +0.19, with z along the axis of Vzz; V4's d orbitals hold 4.03 electrons, and dxy + dx²−y² − (dxz + dyz)/2 − dz² is −0.08, with z along the axis of Vzz. These counts move charge from anions to cations, so they compare only between sites with like neighbours, and to about 0.03 electron. A positive imbalance makes Vzz more positive, but uneven p orbitals, which aren't counted, often outweigh it.", "At Rh, Sn1 and Sn2, a coarser mesh of k-points may change the gradient by up to a quarter, or by 0.04 × 10²¹ V/m² where it is small.", "Where the asymmetry is near 1, Vzz's sign and axis say little.", "The remaining notes are on the crystal's structure and ground state.", "In its magnetic order, a distortion shifts atoms by up to 0.02 Å, which is averaged out in the structure that is given."]}, "run_times": {"this_property": ["r²SCAN single point with electric field gradients, 2 runs (32 atoms, spin-polarised): 7.3 min (108 k-points) and 11 min (224 k-points) on 16 vCPUs (AMD EPYC).", "r²SCAN single point (32 atoms, 192 k-points, spin-polarised): 11 min on 16 vCPUs (AMD EPYC).", "Together these used 7.8 vCPU-hours."]}}